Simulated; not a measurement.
{"property": "migration barrier of a dopant or an impurity", "host": "GaN", "host_structure": "wurtzite", "guest": "Ar", "defect": "interstitial Ar", "charge": 0, "unpaired_electrons": 0, "choice_of_charge": "Only this charge was tried. It needn't be the stable one at a given Fermi level.", "definition": "The highest point of the lowest path that was found on which the guest can travel without end in at least one direction, counted from the defect's lowest form (a form is a relaxed local minimum), at a fixed charge and spin. As for diffusion in equilibrium, the path needn't pass through that form, though a guest that starts there has to get out of it first. The guest may take a host atom's site while that atom stays beside it (within 3.3 Å for the lowest form, unless the path has a lower one, and about 4.7 Å on the way, or 0.3 Å more in the larger cell). It leaves out the energy to form the defect, and any trapping at others.", "method": "Plane-wave PAW DFT in our DFT code, on the host's r²SCAN lattice, with the supercell fixed and all atoms free. Forms were relaxed from many starts and joined by climbing-image elastic bands, in r²SCAN at 420 eV, in 96 sites with one mean-value k-point. The search then went on from its low forms and hops in 300 sites with one mean-value k-point. In all it took 56 relaxations and 54 bands in r²SCAN. r²SCAN's barrier is from single points on the deciding structures, at 520 eV with 2×2×2 k-points. HSE06's adds to each of those the change from r²SCAN to HSE06 in the 96-site cell, where both relaxed the forms and the bands. HSE06 had no search of its own. The barrier has no spin polarisation. Single points at 420 eV, with the searches' k-points, then tested the lowest form and the highest saddle against r²SCAN's triplet and, if that lay under 2.5 eV above, against a start with opposite spins. Warnings about magnetism can come from those. There is no zero-point, thermal, spin–orbit or added dispersion term.", "known_errors": "Against measured barriers of interstitials, r²SCAN missed 13 in covalent semiconductors, mostly silicon, by 0.11 eV on average (at worst 0.75 too low); 5 of H, Li and He in TiO₂, SnO₂ and In₂O₃ by 0.42 eV on average (at worst 1.15 too low); and 10 loosely measured ones, most in nitrides, by 0.43 eV on average (at worst 1.15 too low). HSE06 did about as well. None was of a halogen or in HfO₂, ZrO₂ or Al₂O₃, and a measured barrier can include trapping or be along a harder direction. The search can miss a lower form or path. A second one, with other random starts and twice the effort, moved 3 of 97 barriers by over 0.1 eV. VASP, on the same structures, came within 0.02 eV of 18 r²SCAN barriers of closed-shell defects in hosts with a gap, on average, and 0.11 at worst.", "migration_barrier_eV": {"r2SCAN": 1.19, "HSE06": 1.17}, "r2SCAN_barrier_is_for_travel": "within the (0 0 1) plane", "directions": {"about": "These are r²SCAN's as relaxed, and those by extent count from form A. Directions and planes are in the conventional cell, and stand for their equivalents, which together may span more dimensions than one path does. All but the lowest had a lighter search, and so are upper bounds.", "r2SCAN_barriers_by_extent_of_travel_eV": {"within the (0 0 1) plane": 1.19, "in all three dimensions": 1.83}}, "path": {"about": "Structures and energies here are r²SCAN's as relaxed, before the final single points, and energies count from form A. A letter stands for all of a form's copies by symmetry, and a hop may be taken either way. Up to five of the lowest forms are listed, with those on the path. Other atoms than those named may lie well off their sites.", "forms": {"A": {"r2SCAN_energy_eV": 0.0, "is": "Ar 0.9 Å from a site of Ga, with a displaced N atom 2.2 Å from it. Nearest to the guest are 1 Ga at 2.15 Å, 1 N at 2.24 Å and 3 N at 2.67 Å."}, "B": {"r2SCAN_energy_eV": 0.9, "is": "Ar 0.9 Å from a site of N, with a displaced N atom 2.3 Å from it. Nearest to the guest are 1 Ga at 2.12 Å, 1 N at 2.28 Å and 2 Ga at 2.62 to 2.63 Å."}, "C": {"r2SCAN_energy_eV": 1.07, "is": "Ar between the sites. Nearest to the guest are 3 Ga at 2.25 Å, 3 N at 2.31 Å, 3 N at 2.52 Å and at least 3 Ga at 2.56 to 2.57 Å."}}, "hops": [{"hop": 1, "between": ["A", "C"], "largest_moves": "Ar by 1.8 Å, N by 1.1 Å and Ga by 1.1 Å", "r2SCAN_energies_along_it_eV": [0.0, 0.07, 0.2, 0.8, 1.19, 1.07], "is_the_highest": true}], "a_sequence_of_hops_that_repeats": [1, 1], "at_the_highest_saddle": "Nearest to the guest are 3 Ga at 2.23 to 2.30 Å, 6 N at 2.28 to 2.62 Å and at least 3 Ga at 2.55 to 2.67 Å."}, "r2SCAN_as_relaxed_by_sites_in_the_supercell_eV": {"96": 1.37, "300": 1.2, "96, for the larger cell's form and saddle": 1.44}, "structures": {"about": "The cells are the host's r²SCAN ones. The atoms are those within 4.5 Å of the guest, in Å from it, as r²SCAN relaxed them. The saddle needn't lie beside the lowest form.", "space_group": "P6_3mc (186)", "conventional_cell_ang": [[3.183, 0.0, 0.0], [-1.591, 2.757, 0.0], [0.0, 0.0, 5.183]], "supercell_ang": [[0.0, 0.0, 15.55], [15.915, 0.0, 0.0], [-7.957, 13.783, 0.0]], "lowest_form": ["Ar 0.00 0.00 0.00", "Ga 0.00 0.00 -2.15", "N 0.00 0.00 2.24", "N 0.00 1.94 -1.84", "N -1.68 -0.97 -1.84", "N 1.68 -0.97 -1.84", "Ga -1.65 -0.95 1.92", "Ga 0.00 1.90 1.92", "Ga 1.65 -0.95 1.92", "N -3.13 -0.02 1.01", "N -1.55 2.72 1.01", "N -1.58 -2.70 1.01", "N 1.55 2.72 1.01", "N 1.59 -2.70 1.01", "N 3.13 -0.02 1.01", "Ga -3.15 -0.02 -0.97", "Ga -1.56 2.74 -0.97", "Ga -1.59 -2.72 -0.97", "Ga 1.56 2.74 -0.97", "Ga 3.15 -0.02 -0.97", "Ga 1.59 -2.72 -0.97", "N -3.17 1.83 -1.60", "N 0.00 -3.66 -1.60", "N 3.17 1.83 -1.60", "Ga -3.16 1.82 1.65", "Ga 0.00 -3.64 1.65", "Ga 3.16 1.82 1.65", "Ga 0.00 0.00 4.17", "N 0.00 0.00 -4.17", "Ga -1.76 -1.02 -3.76", "Ga 0.00 2.03 -3.76", "Ga 1.76 -1.02 -3.76", "N 0.00 2.02 3.84", "N -1.75 -1.01 3.84", "N 1.75 -1.01 3.84"], "highest_saddle": ["Ar 0.00 0.00 0.00", "Ga 0.00 -1.79 -1.34", "N 0.00 -1.84 1.36", "Ga -1.71 1.17 -0.99", "Ga 1.71 1.17 -0.99", "N -1.72 1.16 1.11", "N 1.72 1.16 1.11", "N 1.68 -0.77 -1.70", "N -1.68 -0.77 -1.70", "Ga 1.63 -0.81 1.78", "Ga -1.63 -0.81 1.78", "N 0.00 2.06 -1.61", "Ga 0.00 2.05 1.72", "Ga -3.19 -1.68 -0.93", "Ga 3.19 -1.68 -0.93", "N 3.19 -1.68 1.03", "N -3.19 -1.68 1.03", "N 0.00 -3.62 -1.62", "Ga 0.00 3.86 -0.93", "N 0.00 3.86 1.03", "Ga 0.00 -3.62 1.77", "Ga 1.64 -0.75 -3.61", "Ga -1.64 -0.75 -3.61", "Ga 0.00 2.02 -3.54", "N -1.62 -0.75 3.71", "N 1.62 -0.75 3.71", "N 0.00 2.00 3.66", "N -3.26 2.05 -1.60", "N 3.26 2.05 -1.60", "Ga 3.25 2.04 1.73", "Ga -3.25 2.04 1.73", "N 0.00 -1.69 -4.16"]}, "warnings_in_any_run_including_those_set_aside": {"cutoff_below_recommended": "The cutoff of 420 eV is below the recommended 510 eV.", "neb_end_point": "The last end point is at least 0.296 eV higher than another geometry on the same side of the energy maximum, so the barrier from this end point is underestimated.", "lost_moment": "An atom or the cell lost its initial magnetic moment."}, "run_times": ["a first look at one charge, with several r²SCAN relaxations side by side, in our DFT code (97 atoms): 227 s on 16 vCPUs (AMD EPYC).", "a stretch of the search, which is many r²SCAN relaxations and elastic bands, in our DFT code, 2 runs (97 to 301 atoms): 5,497 to 6,115 s each on 16 vCPUs (AMD EPYC).", "r²SCAN single point, in our DFT code, 2 runs (97 atoms): 23 to 30 s each on 16 vCPUs (AMD EPYC).", "r²SCAN single point, at the higher cutoff and on the finer mesh, in our DFT code, 2 runs (301 atoms): 448 to 482 s each on 16 vCPUs (AMD EPYC).", "relaxations in r²SCAN and then in HSE06, in our DFT code (97 atoms): 134 s on 16 vCPUs (AMD EPYC).", "elastic bands in r²SCAN and then in HSE06, with their ends' relaxations, in our DFT code (97 atoms): 507 s on 16 vCPUs (AMD EPYC).", "HSE06 single point, in our DFT code (97 atoms): 102 s on 16 vCPUs (AMD EPYC).", "r²SCAN single points that test a closed shell against spin-polarised states, in our DFT code, 3 runs (97 to 301 atoms): 52 to 734 s each on 16 vCPUs (AMD EPYC)."]}